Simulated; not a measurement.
{"formula": "Ti3Cu4", "space_group": "I4/mmm", "property": "Bader charges", "method": {"name": "r²SCAN, with Bader's analysis of an all-electron density by linearised augmented plane waves (LAPW), on the structure that was relaxed by PAW", "program": "The DFT code, after a first analysis in the DFT code", "known_error": "LAPW is used since a first analysis by PAW showed a very flat density between the atoms. There a small change of the density can create, remove or multiply the electrons outside the atoms, and the DFT code warns that even a small error or strain can change an atom's charge by over 1 e. We give no figure for LAPW's own error, and these values are for one functional, one volume and one k-mesh, and for its default basis. A larger basis can still change or remove a faint maximum."}, "notes": ["Sites are numbered by element in the order of the structure's list, and are given only where an element's atoms differ by 0.05 e or more.", "A Bader charge is not an oxidation state: in a salt it's usually smaller, and in an alloy it also counts how the atoms share the space.", "Our own script averages the atoms' charges, and gives any maximum of the density on a bond between two like atoms of a non-metal or metalloid to those atoms.", "Electrons between the atoms, as in an electride, count as an atom's unless the density has a maximum there.", "The remaining notes are on the crystal's structure and ground state.", "r²SCAN can give a metal moments that are too large, or that the real one lacks, and can choose the wrong order."], "caution": "The crystal's structure or ground state is in some doubt; see the notes after the results.", "structure": {"cell": {"a": 3.113, "c": 19.793}, "sites": [["Ti", "2a", 0, 0, 0], ["Ti", "4e", 0, 0, 0.293], ["Cu", "4e", 0, 0, 0.1342], ["Cu", "4e", 0, 0, 0.4295]], "relaxed_in": "r²SCAN", "starting_structure": "a measured one from the Crystallography Open Database"}, "values": {"mean_charges_e": {"Ti": 1.02, "Cu": -0.7}, "charges_of_unlike_sites_e": {"Ti1": 1.33, "Ti2": 0.87, "Cu1": -0.74, "Cu2": -0.67}, "mean_basin_volumes_Å3": {"Ti": 11.7, "Cu": 14.9}, "electrons_outside_the_atoms_per_formula_unit": 0.24}, "ground_state": {"method": "r²SCAN", "program": "dft", "energy_above_hull_meV_per_atom": 0, "magnetic_order": "antiferromagnetic", "kind_of_order_is_decided_in_this_method": false}, "notes_on_the_results": {"notes": ["The density has maxima away from the nuclei, whose 0.24 electrons per formula unit belong to no atom.", "Those maxima are faint: on the way to a nearby nucleus the density falls by at most 0.44%. The charges of a formula unit's atoms add up to the electrons outside the atoms, and so depend on them too.", "Without the faint maxima, the charge of one of Ti's sites would be about 0.12 e lower, by a rough estimate that shares each maximum equally among its nearest atoms.", "No other run in this record confirms LAPW's figures.", "The LAPW run was spin-polarised, and its cell of 14 atoms ended with an absolute magnetisation of 1.35 μB, for the first analysis's 1.34.", "The remaining notes are on the crystal's structure and ground state.", "The magnetic order is undecided, since the lowest states are too close to rank with confidence."]}, "run_times": {"this_property": ["r²SCAN single point with Bader charges (14 atoms, 512 k-points, spin-polarised): 43 s on 16 vCPUs (AMD EPYC).", "r²SCAN all-electron LAPW single point with Bader charges (14 atoms, 512 k-points, spin-polarised): 5.0 min on 4 vCPUs (Intel Xeon).", "Together these used 32 vCPU-minutes."]}}